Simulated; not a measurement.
{"conductor": "Nb (bcc)", "space_group": "Im-3m (229)", "shape": "a free-standing wire along [111]", "atoms_in_the_bare_cut's_repeat": "Nb3", "nominal_diameter_nm_at_r²SCAN's_lattice": 0.49, "series": ["The wires of Nb (bcc) along [111]"], "about": "The ballistic conductance counts the channels that are open along the current, with the atoms at rest. It's the most that this perfect periodic structure could pass, with ideal contacts, and isn't a resistivity: a real line conducts far less once it's longer than a mean free path, and roughness can scatter its surface's states most.", "method": "Plane-wave PAW DFT in VASP, in r²SCAN, PBEsol, RPBE and PBEsol+SOC, at 450 eV, with the datasets Nb_pv, about 11 Å of vacuum and no dipole correction. The structure is r²SCAN's, and in PBEsol and RPBE it's scaled evenly to that method's own bulk volume, without being relaxed again. PBEsol+SOC adds spin–orbit coupling to PBEsol's converged potential, without further self-consistency. The self-consistent run, which gives the work function, has a Gaussian smearing of 0.06 eV, and k-points that span 60 Å or more. In its fixed potential we took the bands and their slopes at 90 k-points in r²SCAN, on a mesh that is 5 times as fine near the Fermi level. Our own script then continued each level linearly across its cell of that mesh, found the chemical potential at 300 K, and averaged the number of open channels over the electrons' energies. The bulk's values are calculated likewise, along the same direction. The nominal diameter and cross-section are those of a cylinder that holds the conductor's atoms at the bulk's mean volume for an atom. The excess energy is at 0 K, over as much of the bulk crystal as its atoms make. 1 fΩ m² is 10⁻¹⁵ Ω m², and one quantum is 77.5 µS.", "structure_found_by": "Of the round cuts of about this diameter through the crystal, we took the one that breaks the fewest bonds for its girth, by a count of bonds and not by DFT. It keeps r²SCAN's bulk lattice along its axis, in the shortest repeat. PBEsol relaxed all its atoms, both as cut and from a shaken start with no symmetry. The shaken one ended no lower, to within 4 meV, so r²SCAN then relaxed the other. Longer repeats and other packings weren't searched, so it needn't be the lowest form, and a real wire might reconstruct or break up. r²SCAN's relaxation has 0.1 eV of smearing, and k-points that span 40 Å or more. With those it also tried a start with parallel moments and one with mixed signs. The cell is 0.020 eV lower with moments, so it was relaxed again with them. r²SCAN's final run at that structure had a largest moment of 0.06 μB and a conductance along [111] of 1.6 per fΩ m². It started from the relaxation's moments on the atoms, which needn't restart the relaxation's state. Another start ended 6 meV lower, with a largest moment of 0.16 μB and a conductance along [111] of 1.21 per fΩ m². On k-points that span 150 Å, a new start gained 4.7 meV at best. We then relaxed it once more, from that other start, with those k-points and the final run's smearing, and with each stage taking the last one's density. It then lay 5 meV below the first of those two states. The results are all at this last structure, where the other methods start from its moments, and take a start from larger ones only if it ends over 3 meV lower. Another magnetic order may be lower still.", "tests": "Our sums gave free electrons' exact conductance within 1% in one, two and three dimensions, but they can miscount at a node or a small gap, usually upwards, unless the mesh there is very fine. Several metals' bulk conductances are within about 1% of those that a second code, our DFT code, gave by another method, and CoSi's and CuAl2's within 3%. A finer mesh moved most tested bulks' by at most about 1%. In six wires, of Cu, Ru, Mo, NiAl, CoSi and NbAs, a cutoff of 600 eV, 5 Å more vacuum or denser k-points in the self-consistent run moved r²SCAN's conductance by at most 1.3%, its excess energy by 0.2% and its work function by 0.09 eV (2%). Two other settings matter more. ", "lab_check": "The conductance hasn't been checked against measurements. The work functions missed our check, on 24 clean faces of ten elements, in films of 1.5 nm or more, against Derry, Kern and Worth's recommended values (as arXiv:1902.07811 quotes them). On average r²SCAN's were 0.28 eV (5.9%) off, PBEsol's 0.20 eV (4.2%) and RPBE's 0.41 eV (8.7%), mostly too low, where our mark was 5%. Their changes between faces were 38 to 43% off, against a mark of 35%, though about 89% had the right sign.", "doubts": ["Some of these results are doubtful; see the notes after them."], "results": {"r²SCAN": {"ballistic_conductance_along": {"[111]": {"in_quanta_of_2e2_over_h": 2.99, "per_area_of_the_cross_section_per_fOhm_m2": 1.21, "the_bulk's_per_fOhm_m2": 1.85, "over_the_bulk's": 0.656, "quanta_with_the_chemical_potential_shifted_by_eV": {"-0.2": 2.89, "-0.1": 2.25, "+0.2": 3.57}, "percent_in_the_up_spin": 62, "conductivity_over_the_bulk's_if_all_states_had_one_lifetime": 0.733}}, "the_bulk's_density_of_states": 1.43, "work_function_eV": 3.88, "excess_energy_eV_per_atom": 2.372, "excess_energy_per_nominal_surface_J_m2": 2.56, "moments_in_the_atoms'_spheres_muB": {"least": -0.1, "most": 0.11, "sum": 0.09}}, "PBEsol": {"lengths_scaled_by": 0.9894, "ballistic_conductance_along": {"[111]": {"in_quanta_of_2e2_over_h": 4.48, "per_area_of_the_cross_section_per_fOhm_m2": 1.86, "the_bulk's_per_fOhm_m2": 1.92, "over_the_bulk's": 0.968, "quanta_with_the_chemical_potential_shifted_by_eV": {"-0.2": 3.69, "-0.1": 3.13, "+0.1": 4.79, "+0.2": 3.32}, "conductivity_over_the_bulk's_if_all_states_had_one_lifetime": 0.774}}, "density_of_states_at_the_chemical_potential_per_eV_and_atom_of_the_conductor": 2.0, "the_bulk's_density_of_states": 1.44, "work_function_eV": 3.96, "excess_energy_eV_per_atom": 2.47, "excess_energy_per_nominal_surface_J_m2": 2.72, "moments_in_the_atoms'_spheres_muB": "none"}, "RPBE": {"lengths_scaled_by": 1.0061, "ballistic_conductance_along": {"[111]": {"in_quanta_of_2e2_over_h": 4.46, "per_area_of_the_cross_section_per_fOhm_m2": 1.79, "the_bulk's_per_fOhm_m2": 1.84, "over_the_bulk's": 0.974, "quanta_with_the_chemical_potential_shifted_by_eV": {"-0.2": 3.68, "-0.1": 3.16, "+0.1": 4.71}, "conductivity_over_the_bulk's_if_all_states_had_one_lifetime": 0.805}}, "density_of_states_at_the_chemical_potential_per_eV_and_atom_of_the_conductor": 2.07, "the_bulk's_density_of_states": 1.55, "work_function_eV": 3.72, "excess_energy_eV_per_atom": 2.093, "excess_energy_per_nominal_surface_J_m2": 2.23}, "PBEsol+SOC": {"lengths_scaled_by": 0.9894, "ballistic_conductance_along": {"[111]": {"in_quanta_of_2e2_over_h": 4.46, "per_area_of_the_cross_section_per_fOhm_m2": 1.85, "the_bulk's_per_fOhm_m2": 1.92, "over_the_bulk's": 0.965, "quanta_with_the_chemical_potential_shifted_by_eV": {"-0.2": 3.57, "-0.1": 3.13, "+0.1": 4.72, "+0.2": 3.39}, "conductivity_over_the_bulk's_if_all_states_had_one_lifetime": 0.773}}, "density_of_states_at_the_chemical_potential_per_eV_and_atom_of_the_conductor": 2.02, "the_bulk's_density_of_states": 1.45}}, "agreement_on_the_conductance_per_area": {"[111]": {"range_across_methods_as_percent_of_their_mean": 38, "it_is": "within 3% of the bulk's in at least one method"}}, "inside_the_wire": {"about": "In r²SCAN. The shares of the conductance along [111] weigh each state by its projections on the atoms' spheres, which favour d orbitals.", "a_bond_joins_atoms_of_the_ideal_cut_within_A": 3.45, "percent_of_the_bulk's_bonds_lost": 57, "mean_change_in_a_bond's_length_percent": -6.8, "widest_distance_across_between_nuclei_A": 2.3, "percent_of_atoms_that_lost_a_bond": 100, "percent_of_the_conductance_on_those": 100}, "structure_in_r²SCAN": {"repeat_A": [[2.8751, 0.0, 0.0]], "currents'_directions": {"[111]": [1.0, 0.0, 0.0]}, "atoms_A": [["Nb", 0.0, 3.525, 4.749], ["Nb", 1.917, 4.7, 6.784], ["Nb", 0.958, 2.35, 6.784]], "their_moments_muB": [0.08, -0.1, 0.11]}, "notes_on_the_results": {"doubts": ["It has moments in r²SCAN, unlike the bulk in these runs. r²SCAN tends to overestimate a metal's moments, so they may be too large or spurious.", "The methods differ by over half on the largest moment, which is part of their spread.", "In r²SCAN two starts ended in different states of the spins, and this is the lowest that we found."]}, "run_times": ["r²SCAN relaxation of a bulk crystal, in VASP, 2 runs (1 atoms): 17 to 34 s each on 16 vCPUs (AMD EPYC).", "r²SCAN bands of a bulk crystal, in VASP (1 atoms): 292 s on 16 vCPUs (Intel Xeon).", "PBEsol relaxation of a bulk crystal, in VASP, 2 runs (1 atoms): 4 to 11 s each on 16 vCPUs (AMD EPYC).", "PBEsol bands of a bulk crystal, in VASP (1 atoms): 96 s on 16 vCPUs (AMD EPYC).", "RPBE relaxation of a bulk crystal, in VASP, 2 runs (1 atoms): 6 to 15 s each on 16 vCPUs (AMD EPYC, Intel Xeon).", "RPBE bands of a bulk crystal, in VASP (1 atoms): 129 s on 16 vCPUs (AMD EPYC).", "PBEsol bands with spin–orbit coupling of a bulk crystal, in VASP (1 atoms): 426 s on 16 vCPUs (AMD EPYC).", "PBEsol relaxation of a wire, in VASP, 2 runs (3 atoms): 20 to 26 s each on 16 vCPUs (Intel Xeon).", "r²SCAN relaxation of a wire, in VASP, 2 runs (3 atoms): 42 to 167 s each on 16 vCPUs (AMD EPYC, Intel Xeon).", "r²SCAN single point of a wire, in VASP, 8 runs (3 atoms): 103 to 526 s each on 16 vCPUs (AMD EPYC, Intel Xeon).", "r²SCAN bands of a wire, in VASP, 2 runs (3 atoms): 392 to 687 s each on 16 vCPUs (AMD EPYC, Intel Xeon).", "r²SCAN single point of a bulk crystal, in VASP (1 atoms): 39 s on 16 vCPUs (AMD EPYC).", "PBEsol bands of a wire, in VASP, 2 runs (3 atoms): 188 to 357 s each on 16 vCPUs (AMD EPYC).", "PBEsol single point of a wire, in VASP, 2 runs (3 atoms): 48 to 58 s each on 16 vCPUs (AMD EPYC).", "PBEsol single point of a bulk crystal, in VASP (1 atoms): 15 s on 16 vCPUs (AMD EPYC).", "RPBE bands of a wire, in VASP, 2 runs (3 atoms): 188 to 369 s each on 16 vCPUs (Intel Xeon).", "RPBE single point of a wire, in VASP, 2 runs (3 atoms): 35 to 72 s each on 16 vCPUs (AMD EPYC).", "RPBE single point of a bulk crystal, in VASP (1 atoms): 20 s on 16 vCPUs (AMD EPYC).", "PBEsol bands with spin–orbit coupling of a wire, in VASP, 2 runs (3 atoms): 314 to 528 s each on 16 vCPUs (AMD EPYC, Intel Xeon).", "r²SCAN relaxation and then bands of a wire, in VASP (3 atoms): 2,098 s on 16 vCPUs (Intel Xeon)."]}